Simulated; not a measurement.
{"formula": "KBaFeO3", "space_group": "Cmce", "property": "magnetic ground state among collinear orders", "method": {"name": "r²SCAN+U (U = 2.5 eV on Fe)", "program": "dft", "known_error": "On oxides and halides with a U in our tests, it told rightly whether a magnet has a net moment or is an antiferromagnet in 158 of 184, missed measured ordered moments by 0.3 μB on average, and gave an order to 10 of 11 that really have none. Its competing phases and elements may have used one too. Put on one zero, their energies agreed within 0.13 meV per atom in nine of ten, but about one magnetic run in fifty ended in another state."}, "notes": ["The moments are spins alone, and a site's is that within a sphere whose radius is about 0.4 of its atom's shortest bond.", "A label such as O2 counts that element's sites, in the structure's order.", "In our tests on oxides, the gap in r²SCAN with a U missed measured ones by 0.5 eV on average, and was about as often too wide as too narrow."], "caution": "Some of these results are doubtful; see the notes after them.", "values": {"magnetic_order": "antiferromagnetic", "kind_of_order_is_decided_in_this_method": true, "net_moment_μB_per_formula_unit": 0.0, "site_moments_μB": {"Fe": [3.65, -3.65], "O2": [0.19, -0.19], "O3": [0.21, -0.21]}, "list_of_orders": [{"order": "the ground state's order (spins opposed in all of the Fe–Fe pairs at 3.67 Å, none at 5.12 Å, none at 6.19 Å and all at 6.42 Å)", "energy_meV_per_magnetic_atom": -146}, {"order": "spins opposed in all of the Fe–Fe pairs at 3.67 Å, all at 5.12 Å, all at 6.19 Å and none at 6.42 Å", "energy_meV_per_magnetic_atom": -145}, {"order": "spins opposed in all of the Fe–Fe pairs at 3.67 Å, none at 5.12 Å, all at 6.19 Å and all at 6.42 Å", "energy_meV_per_magnetic_atom": -145}, {"order": "spins opposed in all of the Fe–Fe pairs at 3.67 Å, all at 5.12 Å, none at 6.19 Å and none at 6.42 Å", "energy_meV_per_magnetic_atom": -145}, {"order": "parallel spins", "energy_meV_per_magnetic_atom": 0}]}, "structure": {"cell": {"a": 5.813, "b": 11.56, "c": 12.803}, "sites": [["K", "8f", 0, 0.0479, 0.1416], ["Ba", "8f", 0, 0.1434, 0.5808], ["Fe", "8f", 0, 0.2304, 0.3365], ["O", "8e", 0.25, 0.2685, 0.25], ["O", "8f", 0, 0.0753, 0.3764], ["O", "8f", 0, 0.1703, 0.9511]], "relaxed_in": "r²SCAN+U (U = 2.5 eV on Fe)", "starting_structure": "a measured one from the Crystallography Open Database"}, "ground_state": {"method": "r²SCAN+U", "program": "dft", "energy_above_hull_meV_per_atom": 0}, "notes_on_the_results": {"notes": ["By their coarse meshes of k-points, the list's energies can be several meV off.", "Spins are opposed in all of the Fe–Fe pairs at 3.65 Å and in none at 5.12 Å. The spins form (011) layers 1.5 to 2.8 Å apart, two up and two down. The pairs that O bridges at over 140° are Fe–O–Fe at 3.65 Å (153°), all opposed.", "This is the lowest state found from 13 collinear starts. The list's distances and energies, per Fe, are from rougher runs with fewer k-points, on the structure relaxed from parallel spins. With the two compared states relaxed and with the full k-points, this state lies 157 meV per Fe below parallel spins. The list leaves out further states, from −75 up."]}}